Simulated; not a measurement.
{"defect": "O in place of N", "place": "3.6 Å inside the electrode from interface 1", "stack": "amorphous HfO₂ between TiN(111) electrodes with 5.2 more O per nm²", "series": ["O in place of N, in a stack of amorphous HfO₂ between TiN(111) electrodes with 5.2 more O per nm², by its depth"], "model": "The clean cell has 276 atoms and an area of 116 Å², with sides of 10.8 and 10.8 Å. It repeats the electrode and the oxide with no vacuum, so it's a shorted capacitor with two interfaces, whose outer planes of metal are 18.9 Å apart. The electrode is 7 atomic planes of rock-salt TiN(111), ending in Ti. It has r²SCAN's lattice. The oxide has 6 O atoms beyond its formula for each interface. So thin a glass lies partly in layers along the electrodes. The Ti-ended electrode has taken more than the further oxygen, and has left three or four neutral O vacancies through the film, so this oxide is reduced, and most of its inner sites lie near one. The learned potential PET-MAD melted the oxide and cooled it over 19 ps to its bulk's density, with springs that kept the electrode whole and the layers from mixing. r²SCAN took one such stack, tried 56 local disturbances on it (none of the last round lowered it by over 0.06 eV), and relaxed its atoms and period. It is one model, and a real interface has many structures. A barrier comes from a straight line through the oxide's inner potentials, extended towards the metal, though in a glass they can bend. ", "method": "Plane-wave PAW DFT, with waves that fade out about a cutoff of 510 eV and end at 561, a shifted 2×2×1 k-mesh and 0.2 eV of Gaussian smearing, extrapolated to none. The meta-GGA r²SCAN relaxed all the atoms. The screened hybrid HSE06, the meta-GGA LAK and the GGA PBEsol are single points on its structures. Each functional's last run had a search for lower electronic states, and a free spin unless a note says otherwise. A hybrid gives the oxide the widest gap of these, and is the least suited to the metal. The learned potential PET-MAD relaxed 11 starts at this site. r²SCAN relaxed 1 of the resulting forms. Before r²SCAN's lowest form was chosen, another learned potential relaxed 64 distortions of the best so far, which gave no new form to try. The lattice is the clean stack's. Every formation energy includes r²SCAN's step to a 4×4×1 mesh, which is −0.02 eV. The oxide's band edges are its bulk's in the same functional, lined up by the potential at its inner atoms. A glass's lie in the tails of its bands. The cell is neutral, so any charge on the defect comes from the electrodes, whose Fermi level sets it. Every value is for this cell's 8.6 × 10¹³ defects per cm², with no correction to a lone defect. Inside the oxide that density favours smaller charges, lowers a positive defect's levels and raises a negative one's. No value has vibrations or temperature.", "known_errors": "Against 10 measured barriers for electrons, in stacks with stoichiometric interfaces, HSE06 was 1.34 eV off on average (42% of their size), mostly too low. That failed our check, as it did no better between like cases than predicting no change. Against 8 measured barriers for electrons, in stacks with oxidised interfaces, HSE06 was 0.80 eV off on average (25% of their size), mostly too low. That failed our check, as it did no better between like cases than predicting no change. A defect's shift of the barrier had the measured sign in 9 of 9 cases in HSE06, as a median over sites, though 7 of those medians were under 0.1 eV. No formation energy or size of a shift was checked. Where this model's barriers differ from a real gate's, a defect inside the oxide can take another charge there, and its energy differs by about its charge times that. In r²SCAN, doubling the cell's area (at one k-point) lowered the formation energies of charged defects inside the oxide by 0.07 to 0.21 eV in HfO₂ (four cases, averaging 3.5% of their mean size) and by 0.4 to 0.5 eV in SiO₂ (three, 23%). It moved two in amorphous Al₂O₃ by −0.1 and +0.7 eV, the second of which had rebuilt the small cell's glass, and two at an interface by up to 0.06 eV. A harder search, from other random starts, agreed within 0.02 eV in 22 of 23 sampled cases, and lowered one O vacancy in a glass by 1.4 eV (23%). Both used only PET-MAD. Further starts from another learned potential lowered 5 of 50 cases by over 0.1 eV, by a median of 0.4 eV (19%) and up to 4.8, and the method says whether this case had those. No search annealed, so a lower form can still be missed, above all in a glass.", "notes": ["In r²SCAN and PBEsol the oxide's inner atoms hold a little charge at the Fermi level, in the tails of the electrode's states or in states of their own.", "The clean oxide has filled states of its own in its gap, 0.7 and 1.3 eV under the Fermi level in r²SCAN.", "With a free spin HSE06 makes a false magnet of this electrode (0.12 μB on its average atom), so its values here have no spin."], "conventions": "A formation energy exchanges atoms with O₂ molecules and N₂ molecules. Edges and peaks count from the Fermi level, and the near atoms' places from the defect, with z rising through the oxide from interface 1 to 2. The barrier runs from the Fermi level to the oxide's conduction edge. The bands' shift fades towards a far electrode because the two are shorted. The barrier's shift follows that of the bands back to the nearer interface, and a positive one raises the electrode's effective work function.", "the_site_in_the_clean_stack_in_r²SCAN": [{"atom": "N46", "bonds_angstrom": ["Ti 2.12", "Ti 2.13", "Ti 2.14", "Ti 2.14", "Ti 2.15", "Ti 2.16"], "bader_charge": -1.8}], "formation_energy_eV": {"HSE06": -1.73, "LAK": -1.86, "r²SCAN": -1.83, "PBEsol": -1.73}, "electron_barrier_of_the_clean_interface_eV": {"HSE06": 0.58, "LAK": 0.39, "r²SCAN": 0.41, "PBEsol": 0.34}, "shift_of_that_barrier_eV": {"HSE06": -0.01, "LAK": -0.01, "r²SCAN": -0.01, "PBEsol": 0.0}, "agreement_of_the_functionals": {"formation_energy": "the same sign in all, with a spread of 0.13 eV, or 7% of its mean size", "shift_of_the_barrier": "within 0.02 eV of zero in all, with a spread of 0.01 eV"}, "relaxed_structure": {"r²SCAN": {"bonds_angstrom": {"O277": {"Ti62": 2.2, "Ti45": 2.2, "Ti33": 2.21, "Ti61": 2.21, "Ti73": 2.21, "Ti44": 2.23}}, "largest_move_of_a_host_atom_angstrom": {"within 5 Å": 0.08, "beyond": 0.03}, "near_atoms_angstrom": {"O277": [0.0, 0.0, 0.0], "Ti62": [1.28, 1.23, 1.3], "Ti45": [-0.43, 1.74, -1.29], "Ti33": [1.71, -0.5, -1.31], "Ti61": [0.44, -1.73, 1.3], "Ti73": [-1.72, 0.52, 1.29], "Ti44": [-1.32, -1.25, -1.31], "N89": [-1.23, -1.17, 2.4], "N28": [-1.67, 0.48, -2.4], "N78": [1.64, -0.5, 2.43], "N50": [2.89, 0.71, -0.02], "N47": [0.83, 2.87, 0.01], "N17": [1.22, 1.2, -2.45], "N49": [2.07, -2.16, 0.0], "N60": [-0.83, -2.87, 0.0], "N57": [-2.91, -0.71, -0.02], "N16": [0.43, -1.69, -2.44]}}}, "electrons": {"HSE06": {"oxide_edges_nearest_the_defect_in_the_clean_stack_eV": {"valence": -4.97, "conduction": 0.58}, "bader_charges": {"O277": -1.48, "Ti62": 1.83, "Ti45": 1.83, "Ti33": 1.83, "Ti61": 1.86, "Ti73": 1.84, "Ti44": 1.8}, "their_changes_from_the_clean_stack": {"Ti62": -0.02, "Ti45": -0.02, "Ti33": -0.02, "Ti61": -0.02, "Ti73": -0.02, "Ti44": -0.02}, "shift_of_the_oxide's_bands_eV_by_distance_from_that_interface": {"4 Å": -0.01, "7 Å": -0.01, "9 Å": -0.02, "12 Å": -0.02, "15 Å": -0.01}}, "LAK": {"oxide_edges_nearest_the_defect_in_the_clean_stack_eV": {"valence": -4.19, "conduction": 0.39}, "bader_charges": {"O277": -1.47, "Ti62": 1.85, "Ti45": 1.85, "Ti33": 1.85, "Ti61": 1.88, "Ti73": 1.86, "Ti44": 1.83}, "their_changes_from_the_clean_stack": {"Ti62": -0.02, "Ti45": -0.02, "Ti33": -0.02, "Ti61": -0.02, "Ti73": -0.02, "Ti44": -0.02}, "spin_on_the_near_atoms_muB": 0.0, "shift_of_the_oxide's_bands_eV_by_distance_from_that_interface": {"4 Å": -0.01, "7 Å": -0.01, "9 Å": -0.01, "12 Å": -0.01, "15 Å": -0.01}}, "r²SCAN": {"oxide_edges_nearest_the_defect_in_the_clean_stack_eV": {"valence": -4.04, "conduction": 0.41}, "bader_charges": {"O277": -1.45, "Ti62": 1.79, "Ti45": 1.79, "Ti33": 1.79, "Ti61": 1.82, "Ti73": 1.8, "Ti44": 1.76}, "their_changes_from_the_clean_stack": {"Ti62": -0.02, "Ti45": -0.02, "Ti33": -0.01, "Ti61": -0.02, "Ti73": -0.01, "Ti44": -0.02}, "spin_on_the_near_atoms_muB": 0.0, "shift_of_the_oxide's_bands_eV_by_distance_from_that_interface": {"4 Å": -0.01, "7 Å": -0.01, "9 Å": -0.01, "12 Å": -0.01, "15 Å": -0.01}}, "PBEsol": {"oxide_edges_nearest_the_defect_in_the_clean_stack_eV": {"valence": -3.56, "conduction": 0.34}, "bader_charges": {"O277": -1.39, "Ti62": 1.69, "Ti45": 1.7, "Ti33": 1.7, "Ti61": 1.72, "Ti73": 1.7, "Ti44": 1.67}, "their_changes_from_the_clean_stack": {"Ti62": -0.01, "Ti45": -0.02, "Ti33": -0.01, "Ti61": -0.01, "Ti73": -0.01, "Ti44": -0.02}, "spin_on_the_near_atoms_muB": 0.0, "shift_of_the_oxide's_bands_eV_by_distance_from_that_interface": {"4 Å": 0.0, "7 Å": -0.01, "9 Å": -0.01, "12 Å": -0.01, "15 Å": -0.01}}}, "run_times": ["search of the defect's forms with the learned potential PET-MAD (276 atoms): 89 s on 16 vCPUs (AMD EPYC).", "relaxation with r²SCAN, 2 runs (276 atoms): 134 to 399 s each on 16 vCPUs (AMD EPYC).", "single point with r²SCAN, 4 runs (276 atoms): 274 to 917 s each on 32 vCPUs (AMD EPYC).", "relaxations with a learned potential, and not DFT (276 atoms): 9 s on one shared H100.", "single point with HSE06, 3 runs (276 atoms): 87 to 1,919 s each on one H200.", "single point with LAK, 2 runs (276 atoms): 884 to 1,070 s each on 32 vCPUs (AMD EPYC).", "single point with PBEsol, 2 runs (276 atoms): 412 to 640 s each on 32 vCPUs (AMD EPYC)."]}